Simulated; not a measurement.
{"material": "amorphous HfAl₂O₅", "defect": "Rh in place of Al", "method": "These results are calculated by density functional theory, in the hybrid HSE06 unless a key names another functional. The film is modelled by 6 periodic cells, with no surface, which were chosen from 8 for a low energy and a wide gap. First the learned potential PET-MAD-S 1.6 quenched them from the melt at about 70 K/ps, with springs to keep hot anions from pairing. r²SCAN then aged each by keeping whichever of over 100 local disturbances lowered it, and r²SCAN+rVV10 relaxed it to zero stress. Plain r²SCAN then relaxed its atoms once more. Each site is a random Al atom of a cell. The film only relaxes about the defect, and isn't melted or annealed with it, so an impurity that was there during growth may be bonded otherwise. Our plane-wave PAW DFT code relaxed each charge at fixed volume and spin, first in r²SCAN (500 eV) from distorted starts and from the neighbouring charges' structures, and then in HSE06 (450 eV) from the best of those, at the k-point (¼, ¼, ¼), with Γ too for the band edges. Spin–orbit coupling and zero-point motion are left out. Charged cells have Kumagai and Oba's correction, and vertical levels that of Gake et al., both in our own code, with the film's dielectric constants from perturbation theory in r²SCAN, at Γ in one to three of its cells.", "known_error": "In our tests, mostly on vacancies, H and main-group guests in oxides and nitrides, a site's thermodynamic level in HSE06 moved by 0.05 eV in VASP at the same structures (root mean square), by 0.2 in a cell four times as large, and by 0.2 with 60% more starts, which moved a mean of six sites by 0.1. Most hardly moved, and a few by 1 eV or more. Those starts moved HSE06's vertical levels by 0.4 eV, and formation energies in both HSE06 and r²SCAN by 0.2, apart from two sites in Si₃N₄. Where we compared them, HSE06's gaps of such cells lay from about 1.5 eV under measured ones (SiO₂ and AlN) to about 1 over (Nb₂O₅), so whether a level near an edge is in a real film's gap isn't settled.", "check_against_measurements": "In HSE06, eleven vertical levels in amorphous oxides were 0.9 eV from measured absorption, photoemission and detrapping energies (root mean square), which misses our bar of 0.6, though an absorption also has the attraction that these leave out. The error in a change was 1.2 eV, against 2.1 for predicting none. HSE06's thermodynamic levels in two silicate glasses failed against redox potentials in melts: under 80% of pairs were in order, and changes were worse than predicting none. A melt compensates each charge and these cells don't, and the errors follow the defect's charge, by about 1 eV for each unit.", "definitions": "A level is the Fermi level at which two relaxed charges are equal in energy, whatever barrier lies between them. A vertical level keeps the atoms of its first charge, and has no attraction between electron and hole. Each method's edges are its own highest filled and lowest empty levels of the same cell with nothing added. They can be tail states, and they and the film's own traps can lie on the miscoordinated atoms that a fast quench leaves. U is the level at which a charge gains an electron less that at which it loses one. It is given only at sites where every carrier is on or beside the defect, and the spin on the Rh changes in both steps with no bond between anions made or broken, so its mean needn't be the difference of the mean levels. A carrier counts as spread if under about half of it lies in a sphere of 15 atoms' volume. So small a cell can't hold a shallow, hydrogen-like state. A state with no unpaired electron is spin-restricted. Each method has its own state of each charge, which is the lowest that it found, except that one with a spread carrier has to be 0.7 eV lower to count, and one with a carrier trapped elsewhere 0.5 eV. Charges that weren't tried can be lower, as the film itself can trap further carriers. A bond is any contact within 0.45 Å of the covalent radii's sum that no third atom bridges at over 80°. Formation energies have the Fermi level at the method's own valence edge, and exchange atoms with fcc Rh and fcc Al. They leave out what the glass itself gained, where undoing the defect shows a gain. If the Rh held all the change, its formal valence would be the charge plus 3. An atom's spin or share is that in its Voronoi cell.", "charges_tried": ["+1", "0", "−1", "−2"], "site": "1 of 6", "place_angstrom": [8.18, 1.33, 3.96], "bonds_of_the_Al_that_was_there_in_r2scan": "O at 1.79, O at 1.82, O at 1.85, O at 1.88, O at 1.89 Å", "the_host_cells_atoms_by_number_of_bonds_in_r2scan": {"Al": {"4": 7, "5": 19, "6": 2}, "Hf": {"5": 1, "6": 4, "7": 8, "8": 1}, "O": {"2": 2, "3": 48, "4": 20}}, "structure_before_relaxing_made_from_the_r2scan_host": {"lattice_angstrom": [[10.701, 0.429, -0.087], [0.432, 10.55, 0.058], [-0.091, 0.06, 11.03]], "positions_angstrom": {"Al1": [1.84, 8.14, 5.42], "Al2": [6.03, 7.65, 1.26], "Al3": [7.5, 6.1, 3.25], "Al4": [4.05, 1.26, 1.24], "Al5": [1.04, 1.0, 4.58], "Al6": [5.02, 3.07, 10.17], "Al7": [5.67, 1.06, 7.17], "Al8": [3.54, 5.79, 11.49], "Al9": [9.41, 4.62, 0.32], "Al10": [4.93, 4.91, 3.36], "Al11": [7.87, 7.43, 9.69], "Al12": [9.04, 1.75, 6.68], "Al13": [6.92, 3.25, 7.72], "Al14": [5.75, 8.58, 8.24], "Al15": [3.57, 0.97, 8.9], "Al16": [7.53, 7.32, 6.59], "Al17": [1.52, 2.68, 6.97], "Al18": [4.56, 9.72, 5.93], "Al19": [3.55, 9.8, 3.42], "Al20": [8.38, 9.15, 2.15], "Al21": [6.75, 5.09, 10.49], "Al22": [5.56, 7.41, 4.66], "Al23": [1.27, 4.99, 5.55], "Al24": [7.17, 3.0, 2.05], "Al25": [10.53, 2.21, 2.16], "Al26": [9.54, 9.46, 4.95], "Al27": [5.02, 1.67, 4.08], "Hf28": [1.59, 10.29, 7.63], "Hf29": [3.28, 8.94, -0.15], "Hf30": [6.68, 10.73, 10.71], "Hf31": [8.6, 4.65, 5.59], "Hf32": [10.26, 10.85, 10.45], "Hf33": [10.01, 4.77, 8.39], "Hf34": [0.98, 8.99, 2.26], "Hf35": [10.34, 6.63, 2.71], "Hf36": [1.98, 3.88, 2.41], "Hf37": [4.54, 4.37, 6.23], "Hf38": [2.85, 7.07, 8.22], "Hf39": [10.35, 7.93, 7.48], "Hf40": [1.39, 2.87, 10.62], "Hf41": [0.49, 6.99, 10.68], "O42": [7.77, 4.12, 0.75], "O43": [2.21, -0.12, 9.38], "O44": [5.91, 6.91, 2.87], "O45": [2.28, 8.47, 3.8], "O46": [3.92, 5.57, 7.66], "O47": [8.78, 2.19, 2.43], "O48": [4.36, 7.45, 0.81], "O49": [1.09, 3.23, 8.57], "O50": [11.25, 6.41, 8.71], "O51": [6.91, 9.18, 9.52], "O52": [6.84, 9.27, 1.28], "O53": [7.34, 1.5, 7.35], "O54": [7.25, 6.62, 4.98], "O55": [9.96, 6.26, 0.68], "O56": [0.4, 1.39, 6.24], "O57": [4.9, 4.82, 10.82], "O58": [1.22, 8.4, 8.51], "O59": [2.63, 2.28, 1.32], "O60": [0.47, 9.01, 6.15], "O61": [5.11, 2.75, 7.21], "O62": [5.61, 2.14, 0.77], "O63": [2.95, 10.68, 4.95], "O64": [8.56, 2.8, 5.08], "O65": [6.7, 4.52, 6.45], "O66": [4.15, 0.7, 2.89], "O67": [4.6, 5.9, 4.83], "O68": [1.1, 2.42, 3.57], "O69": [1.18, 7.02, 1.69], "O70": [2.02, 4.62, 0.33], "O71": [8.42, 10.05, 3.61], "O72": [3.07, 8.68, 6.64], "O73": [6.48, 3.74, 9.33], "O74": [4.26, 8.16, 9.1], "O75": [5.04, 10.22, 7.71], "O76": [9.79, 9.53, 1.17], "O77": [8.03, 0.95, 10.65], "O78": [5.19, 0.65, 5.5], "O79": [3.66, 5.06, 2.17], "O80": [6.91, 6.78, 0.01], "O81": [4.58, 10.53, 11.15], "O82": [8.78, 3.42, 7.53], "O83": [1.17, 5.21, 3.82], "O84": [10.11, 3.74, 10.13], "O85": [3.32, 2.5, 9.88], "O86": [9.06, 6.25, 7.04], "O87": [5.36, 1.34, 9.22], "O88": [10.69, 4.52, 6.23], "O89": [0.11, 0.19, 3.27], "O90": [10.96, 1.52, 0.46], "O91": [6.58, 1.87, 3.36], "O92": [1.4, 6.61, 6.29], "O93": [8.47, 5.59, 9.7], "O94": [8.94, 0.54, 5.42], "O95": [8.76, 8.59, 6.32], "O96": [2.52, 6.86, 10.29], "O97": [2.85, 9.69, 1.76], "O98": [2.57, 1.3, 7.43], "O99": [10.47, 8.35, 3.78], "O100": [6.9, 7.16, 8.23], "O101": [4.43, 3.36, 4.22], "O102": [6.62, 4.52, 2.99], "O103": [9.51, 8.24, 9.44], "O104": [2.5, 3.84, 6.05], "O105": [8.4, 7.4, 2.43], "O106": [5.84, 8.25, 6.37], "O107": [10.1, 0.73, 8.36], "O108": [1.08, 8.97, 11.05], "O109": [10.76, 3.94, 1.51], "O110": [9.09, 5.32, 3.73], "O111": [4.79, 8.92, 4.29], "Rh112": [8.18, 1.33, 3.96]}}, "gap_in_hse06_ev": 5.98, "gap_in_r2scan_ev": 4.72, "levels": [{"charges": "+1/0", "above_valence_edge_in_hse06_ev": 1.97, "below_conduction_edge_in_hse06_ev": 4.01, "above_valence_edge_in_r2scan_ev": 1.33}, {"charges": "0/−1", "above_valence_edge_in_hse06_ev": 2.84, "below_conduction_edge_in_hse06_ev": 3.14, "above_valence_edge_in_r2scan_ev": 2.19}, {"charges": "−1/−2", "above_valence_edge_in_hse06_ev": 4.55, "below_conduction_edge_in_hse06_ev": 1.43, "above_valence_edge_in_r2scan_ev": 3.63}], "vertical_levels": [{"from_charge": "+1", "to_charge": "0", "above_valence_edge_in_hse06_ev": 3.26, "below_conduction_edge_in_hse06_ev": 2.72}, {"from_charge": "0", "to_charge": "+1", "above_valence_edge_in_hse06_ev": 0.36, "below_conduction_edge_in_hse06_ev": 5.62}, {"from_charge": "0", "to_charge": "−1", "above_valence_edge_in_hse06_ev": 3.81, "below_conduction_edge_in_hse06_ev": 2.17}, {"from_charge": "−1", "to_charge": "0", "above_valence_edge_in_hse06_ev": 1.74, "below_conduction_edge_in_hse06_ev": 4.24}, {"from_charge": "−1", "to_charge": "−2", "above_valence_edge_in_hse06_ev": 5.63, "below_conduction_edge_in_hse06_ev": 0.35}, {"from_charge": "−2", "to_charge": "−1", "above_valence_edge_in_hse06_ev": 3.35, "below_conduction_edge_in_hse06_ev": 2.63}], "u_by_charge_in_hse06_ev": {"0": 0.87, "−1": 1.7}, "states_in_hse06": [{"charge": "+1", "unpaired_electrons": 1, "carriers": "on or beside the defect", "lowest_of_the_charges_tried_at_fermi_levels": "below 1.97 eV", "formation_energy_in_r2scan_ev": 5.81, "correction_included_in_hse06_ev": 0.35, "bonds_of_the_added_Rh": "O at 1.84, O at 1.87, O at 1.93, O at 1.94, O at 2.00 Å", "atoms_with_most_spin": [{"atom": "Rh112", "spin": 0.62}, {"atom": "O64", "spin": 0.13, "from_the_added_atom_angstrom": 1.8, "bonds": "Rh at 1.84, Hf at 1.91 Å"}, {"atom": "O78", "spin": 0.12, "from_the_added_atom_angstrom": 1.9, "bonds": "Al at 1.80, Rh at 1.87, Al at 2.02 Å"}, {"atom": "O71", "spin": 0.12, "from_the_added_atom_angstrom": 1.9, "bonds": "Al at 1.77, Al at 1.85, Rh at 1.94 Å"}], "other_minima": [{"uncorrected_energy_over_this_in_hse06_ev": 0.07, "unpaired_electrons": 1}, {"uncorrected_energy_over_this_in_hse06_ev": 0.41, "unpaired_electrons": 3}, {"uncorrected_energy_over_this_in_hse06_ev": 0.49, "unpaired_electrons": 3}], "unpaired_electrons_tried_in_either_method": [1, 3, 5], "starts": {"HSE06": 7, "r²SCAN": 14}, "largest_force_ev_per_angstrom": 0.024, "relaxed_positions_of_atoms_that_moved_over_0.15_angstrom": {"Al1": [1.43, 8.14, 5.28], "Al3": [7.47, 6.26, 3.42], "Al4": [4.05, 1.21, 1.03], "Al5": [1.28, 0.97, 4.62], "Al6": [4.96, 3.27, 10.17], "Al8": [3.59, 5.94, 11.34], "Al9": [9.54, 4.21, 0.84], "Al10": [4.99, 5.06, 3.12], "Al11": [7.77, 7.5, 9.57], "Al12": [8.91, 1.39, 7.26], "Al14": [5.72, 8.64, 8.03], "Al15": [3.39, 1.02, 9.13], "Al16": [7.65, 6.76, 6.63], "Al18": [4.21, 9.53, 5.81], "Al19": [3.68, 9.79, 3.29], "Al22": [5.31, 7.32, 4.75], "Al23": [1.44, 4.94, 5.54], "Al24": [7.47, 3.3, 2.24], "Al25": [10.79, 2.22, 2.28], "Al26": [9.41, 9.33, 5.23], "Al27": [5.05, 1.81, 3.6], "Hf29": [3.14, 8.93, -0.27], "Hf30": [6.61, 10.77, 10.52], "Hf31": [8.95, 4.36, 5.59], "Hf32": [10.24, 10.78, 10.6], "Hf33": [9.92, 4.67, 8.56], "Hf36": [2.33, 3.85, 2.53], "Hf37": [4.59, 4.63, 6.44], "Hf38": [3.03, 7.28, 7.93], "Hf39": [10.33, 7.83, 7.65], "Hf40": [1.43, 3.03, 10.66], "Hf41": [0.58, 6.73, 10.79], "O43": [1.86, 0.11, 9.54], "O45": [2.29, 8.65, 3.85], "O46": [3.88, 5.51, 7.97], "O47": [9.18, 2.95, 2.21], "O48": [4.39, 7.59, 0.66], "O49": [0.98, 3.06, 8.6], "O50": [11.13, 6.26, 8.81], "O51": [6.87, 9.16, 9.38], "O53": [7.23, 1.52, 7.59], "O54": [7.0, 6.93, 5.01], "O55": [10.02, 5.98, 0.88], "O56": [0.61, 1.24, 6.24], "O59": [2.76, 2.33, 1.2], "O60": [0.24, 8.94, 6.34], "O61": [5.26, 2.89, 6.98], "O62": [5.49, 2.0, 0.37], "O63": [3.34, 10.84, 4.79], "O64": [8.21, 2.8, 4.78], "O65": [6.98, 4.8, 6.55], "O66": [4.32, 0.57, 2.61], "O67": [4.51, 5.72, 4.72], "O68": [1.34, 2.41, 3.66], "O70": [2.04, 4.84, 0.15], "O71": [8.27, 9.83, 3.86], "O72": [2.66, 8.99, 6.5], "O74": [4.16, 8.64, 8.91], "O75": [5.53, 10.02, 6.88], "O76": [9.74, 9.69, 1.39], "O78": [5.87, 1.23, 5.1], "O79": [3.66, 5.33, 2.03], "O81": [4.42, 10.58, 10.87], "O82": [8.88, 3.23, 7.47], "O84": [10.04, 3.71, 10.31], "O85": [3.33, 2.69, 9.77], "O86": [9.26, 6.01, 6.95], "O87": [5.13, 1.03, 8.85], "O88": [10.92, 4.29, 6.12], "O89": [0.17, 0.25, 3.41], "O90": [10.95, 1.33, 0.68], "O91": [6.63, 1.88, 2.8], "O93": [8.33, 5.65, 9.44], "O94": [8.75, 0.45, 5.78], "O95": [8.68, 8.31, 6.49], "O96": [2.6, 6.97, 10.14], "O98": [2.71, 1.19, 7.48], "O99": [10.58, 8.36, 4.03], "O100": [6.78, 7.2, 8.05], "O101": [4.22, 3.35, 3.49], "O102": [6.71, 4.61, 3.16], "O104": [2.7, 3.83, 6.12], "O106": [4.73, 7.7, 6.51], "O107": [9.96, 0.61, 8.44], "O108": [0.96, 8.82, 11.07], "O109": [11.27, 3.81, 1.46], "O110": [9.08, 5.5, 3.95], "Rh112": [7.59, 1.12, 4.38]}}, {"charge": "0", "unpaired_electrons": 2, "carriers": "on or beside the defect", "lowest_of_the_charges_tried_at_fermi_levels": "above 1.97 eV and below 2.84 eV", "formation_energy_in_r2scan_ev": 7.14, "bonds_of_the_added_Rh": "O at 1.86, O at 1.95, O at 1.95, O at 1.96 Å", "atoms_with_most_spin": [{"atom": "Rh112", "spin": 1.56}, {"atom": "O64", "spin": 0.13, "from_the_added_atom_angstrom": 1.9, "bonds": "Rh at 1.86, Hf at 1.88 Å"}], "other_minima": [{"uncorrected_energy_over_this_in_hse06_ev": 0.1, "unpaired_electrons": 0}, {"uncorrected_energy_over_this_in_hse06_ev": 0.17, "unpaired_electrons": 0}, {"uncorrected_energy_over_this_in_hse06_ev": 0.52, "unpaired_electrons": 2}, {"uncorrected_energy_over_this_in_hse06_ev": 0.53, "unpaired_electrons": 0}, {"uncorrected_energy_over_this_in_hse06_ev": 0.77, "unpaired_electrons": 2}], "unpaired_electrons_tried_in_either_method": [0, 2, 4], "starts": {"HSE06": 8, "r²SCAN": 16}, "largest_force_ev_per_angstrom": 0.036, "relaxed_positions_of_atoms_that_moved_over_0.15_angstrom": {"Al3": [7.39, 6.28, 3.45], "Al4": [4.05, 1.21, 1.09], "Al6": [4.98, 3.25, 10.17], "Al7": [5.53, 1.17, 7.08], "Al8": [3.59, 5.91, 11.35], "Al9": [9.5, 4.2, 0.8], "Al10": [4.94, 5.03, 3.12], "Al12": [8.94, 1.37, 7.18], "Al15": [3.45, 1.0, 9.16], "Al16": [7.71, 6.82, 6.61], "Al17": [1.72, 2.63, 7.01], "Al18": [4.35, 10.11, 5.77], "Al19": [3.65, 9.7, 3.31], "Al22": [5.21, 7.29, 4.9], "Al23": [1.49, 4.95, 5.54], "Al24": [7.38, 3.28, 2.21], "Al25": [10.72, 2.19, 2.2], "Al26": [9.52, 9.33, 5.13], "Al27": [4.91, 1.76, 3.74], "Hf31": [8.99, 4.38, 5.62], "Hf33": [9.99, 4.66, 8.53], "Hf36": [2.27, 3.85, 2.49], "Hf37": [4.6, 4.8, 6.58], "Hf38": [3.11, 7.18, 8.03], "Hf39": [10.43, 7.83, 7.6], "Hf41": [0.57, 6.69, 10.79], "O43": [1.92, 0.07, 9.49], "O44": [5.8, 6.86, 2.79], "O46": [3.7, 5.31, 8.22], "O47": [9.09, 2.87, 2.15], "O48": [4.42, 7.58, 0.67], "O49": [1.03, 2.99, 8.6], "O50": [11.2, 6.26, 8.79], "O54": [6.95, 6.99, 5.04], "O55": [9.98, 5.96, 0.86], "O56": [0.67, 1.27, 6.27], "O58": [1.39, 8.32, 8.46], "O61": [5.32, 3.02, 7.02], "O62": [5.51, 2.03, 0.45], "O63": [3.08, 10.81, 4.65], "O64": [8.28, 2.81, 4.87], "O65": [7.08, 4.87, 6.58], "O66": [4.31, 0.5, 2.65], "O67": [4.47, 5.66, 4.69], "O70": [2.03, 4.75, 0.18], "O71": [8.25, 9.78, 3.86], "O72": [2.94, 9.04, 6.54], "O74": [4.25, 8.52, 9.03], "O75": [5.58, 9.91, 7.05], "O76": [9.72, 9.67, 1.33], "O78": [5.03, 1.05, 5.32], "O79": [3.61, 5.34, 2.03], "O81": [4.44, 10.59, 10.9], "O82": [8.92, 3.21, 7.49], "O84": [10.03, 3.73, 10.27], "O86": [9.32, 6.06, 6.97], "O87": [5.21, 1.08, 8.9], "O88": [10.97, 4.33, 6.19], "O90": [10.95, 1.39, 0.54], "O91": [6.54, 1.92, 2.98], "O92": [1.65, 6.58, 6.27], "O93": [8.37, 5.64, 9.44], "O94": [8.96, 0.47, 5.67], "O95": [8.81, 8.33, 6.42], "O98": [2.86, 1.16, 7.44], "O100": [6.9, 7.29, 8.06], "O101": [4.14, 3.31, 3.4], "O102": [6.67, 4.6, 3.15], "O104": [2.76, 3.85, 6.12], "O106": [4.68, 7.07, 6.65], "O107": [9.98, 0.55, 8.38], "O108": [0.96, 8.8, 11.07], "O109": [11.19, 3.8, 1.43], "O110": [9.02, 5.54, 3.99], "O111": [4.8, 8.93, 4.46], "Rh112": [7.78, 1.13, 4.26]}}, {"charge": "−1", "unpaired_electrons": 1, "carriers": "on or beside the defect", "lowest_of_the_charges_tried_at_fermi_levels": "above 2.84 eV and below 4.55 eV", "formation_energy_in_r2scan_ev": 9.33, "correction_included_in_hse06_ev": -0.07, "bonds_of_the_added_Rh": "O at 1.92, O at 1.98, O at 1.99, O at 2.03 Å", "atoms_with_most_spin": [{"atom": "Rh112", "spin": 0.84}], "other_minima": [{"uncorrected_energy_over_this_in_hse06_ev": 0.96, "unpaired_electrons": 1}], "unpaired_electrons_tried_in_either_method": [1, 3], "starts": {"HSE06": 4, "r²SCAN": 15}, "largest_force_ev_per_angstrom": 0.014, "relaxed_positions_of_atoms_that_moved_over_0.15_angstrom": {"Al3": [7.37, 6.36, 3.44], "Al4": [4.02, 1.19, 1.11], "Al6": [4.93, 3.27, 10.18], "Al7": [5.45, 1.13, 7.08], "Al8": [3.57, 5.92, 11.34], "Al9": [9.48, 4.18, 0.76], "Al10": [4.91, 4.96, 3.12], "Al12": [8.87, 1.36, 7.19], "Al14": [5.84, 8.8, 8.33], "Al15": [3.46, 0.93, 9.21], "Al16": [7.73, 7.18, 6.58], "Al17": [1.85, 2.56, 7.06], "Al18": [4.32, 10.09, 5.76], "Al19": [3.62, 9.67, 3.31], "Al20": [8.29, 9.22, 2.25], "Al22": [5.16, 7.26, 4.84], "Al24": [7.55, 3.32, 2.51], "Al25": [10.77, 2.18, 2.14], "Al27": [4.96, 1.74, 3.73], "Hf29": [3.13, 8.9, -0.23], "Hf31": [8.73, 4.45, 5.6], "Hf36": [2.26, 3.84, 2.51], "Hf37": [4.58, 4.77, 6.56], "Hf38": [3.14, 7.18, 8.0], "Hf39": [10.44, 7.85, 7.58], "Hf41": [0.56, 6.66, 10.76], "O42": [7.69, 4.28, 0.88], "O43": [1.89, 0.04, 9.48], "O44": [5.77, 6.96, 2.82], "O46": [3.7, 5.31, 8.21], "O47": [9.16, 2.82, 1.99], "O48": [4.41, 7.58, 0.67], "O49": [1.01, 3.0, 8.55], "O50": [11.16, 6.24, 8.73], "O53": [7.16, 1.47, 7.41], "O54": [6.93, 7.0, 5.06], "O55": [9.97, 5.96, 0.83], "O56": [0.75, 1.32, 6.27], "O58": [1.38, 8.32, 8.44], "O61": [5.14, 2.94, 7.2], "O62": [5.44, 1.99, 0.39], "O63": [3.0, 10.72, 4.66], "O64": [8.29, 3.03, 4.4], "O65": [6.84, 4.66, 6.54], "O66": [4.26, 0.49, 2.67], "O67": [4.44, 5.62, 4.66], "O70": [2.03, 4.79, 0.1], "O71": [8.26, 9.81, 3.89], "O72": [2.95, 9.0, 6.55], "O74": [4.25, 8.54, 9.02], "O75": [5.61, 9.85, 6.98], "O76": [9.71, 9.71, 1.32], "O77": [8.04, 0.94, 10.48], "O78": [4.87, 1.08, 5.35], "O79": [3.61, 5.31, 2.01], "O81": [4.39, 10.57, 10.92], "O82": [8.81, 3.2, 7.43], "O85": [3.32, 2.61, 9.76], "O87": [5.19, 0.88, 8.9], "O91": [6.48, 1.96, 2.88], "O92": [1.56, 6.58, 6.27], "O93": [8.32, 5.62, 9.45], "O94": [9.07, 0.62, 5.64], "O96": [2.58, 6.96, 10.19], "O98": [2.9, 1.09, 7.46], "O100": [6.86, 7.38, 8.04], "O101": [4.12, 3.28, 3.41], "O102": [6.65, 4.7, 3.2], "O104": [2.65, 3.85, 6.12], "O106": [4.62, 7.01, 6.59], "O107": [9.97, 0.55, 8.36], "O108": [0.94, 8.78, 11.06], "O109": [11.23, 3.81, 1.39], "O110": [8.99, 5.63, 4.01], "O111": [4.78, 8.92, 4.46], "Rh112": [7.76, 1.19, 4.26]}}, {"charge": "−2", "unpaired_electrons": 0, "carriers": "on or beside the defect", "lowest_of_the_charges_tried_at_fermi_levels": "above 4.55 eV", "formation_energy_in_r2scan_ev": 12.96, "correction_included_in_hse06_ev": 0.16, "bonds_of_the_added_Rh": "O at 1.98, O at 2.03, O at 2.06, O at 2.07 Å", "other_minima": [{"uncorrected_energy_over_this_in_hse06_ev": 0.92, "unpaired_electrons": 0}, {"uncorrected_energy_over_this_in_hse06_ev": 1.19, "unpaired_electrons": 0}, {"uncorrected_energy_over_this_in_hse06_ev": 1.59, "unpaired_electrons": 2, "carriers": "some trapped elsewhere in the film"}], "unpaired_electrons_tried_in_either_method": [0, 2, 4], "starts": {"HSE06": 5, "r²SCAN": 15}, "largest_force_ev_per_angstrom": 0.027, "relaxed_positions_of_atoms_that_moved_over_0.15_angstrom": {"Al3": [7.39, 6.41, 3.42], "Al6": [4.92, 3.31, 10.15], "Al7": [5.46, 1.12, 7.06], "Al8": [3.57, 5.93, 11.35], "Al9": [9.51, 4.21, 0.76], "Al10": [4.92, 4.83, 3.13], "Al12": [8.86, 1.38, 7.15], "Al14": [5.86, 8.86, 8.36], "Al15": [3.45, 0.93, 9.22], "Al16": [7.71, 7.23, 6.59], "Al17": [1.84, 2.56, 7.06], "Al18": [4.3, 10.08, 5.77], "Al19": [3.62, 9.67, 3.32], "Al20": [8.29, 9.25, 2.27], "Al22": [5.18, 7.25, 4.78], "Al24": [7.59, 3.34, 2.52], "Al25": [10.79, 2.19, 2.14], "Al26": [9.52, 9.54, 5.07], "Al27": [5.15, 1.65, 3.77], "Hf29": [3.13, 8.92, -0.21], "Hf31": [8.67, 4.48, 5.59], "Hf36": [2.29, 3.77, 2.59], "Hf37": [4.58, 4.77, 6.56], "Hf38": [3.15, 7.21, 7.99], "Hf41": [0.57, 6.67, 10.74], "O42": [7.73, 4.28, 0.84], "O43": [1.89, 0.04, 9.5], "O44": [5.81, 7.09, 2.86], "O46": [3.7, 5.33, 8.21], "O47": [9.23, 2.91, 2.03], "O48": [4.41, 7.58, 0.69], "O49": [1.01, 3.02, 8.54], "O50": [11.16, 6.26, 8.71], "O51": [7.05, 9.19, 9.62], "O53": [7.15, 1.47, 7.44], "O54": [6.94, 6.97, 5.08], "O55": [10.0, 5.97, 0.82], "O56": [0.73, 1.33, 6.29], "O58": [1.37, 8.32, 8.44], "O59": [2.74, 2.3, 1.2], "O61": [5.12, 2.93, 7.23], "O62": [5.43, 2.01, 0.33], "O63": [2.94, 10.68, 4.67], "O64": [8.16, 3.12, 4.4], "O65": [6.8, 4.67, 6.57], "O66": [4.3, 0.47, 2.7], "O67": [4.48, 5.59, 4.64], "O70": [2.05, 4.82, 0.03], "O71": [8.17, 9.71, 3.92], "O72": [2.94, 9.0, 6.57], "O74": [4.26, 8.56, 9.03], "O75": [5.63, 9.83, 6.96], "O76": [9.72, 9.73, 1.32], "O77": [8.05, 0.97, 10.49], "O78": [4.77, 1.09, 5.39], "O79": [3.64, 5.25, 2.02], "O81": [4.4, 10.58, 10.95], "O82": [8.78, 3.22, 7.42], "O85": [3.33, 2.63, 9.73], "O87": [5.17, 0.81, 8.88], "O91": [6.5, 1.98, 2.68], "O93": [8.31, 5.64, 9.44], "O94": [9.04, 0.67, 5.59], "O95": [8.83, 8.59, 6.46], "O96": [2.59, 7.0, 10.19], "O98": [2.87, 1.08, 7.48], "O100": [6.84, 7.41, 8.06], "O101": [4.18, 3.19, 3.44], "O102": [6.66, 4.77, 3.11], "O104": [2.63, 3.87, 6.12], "O106": [4.58, 6.99, 6.54], "O107": [9.95, 0.57, 8.35], "O108": [0.94, 8.8, 11.06], "O109": [11.3, 3.84, 1.39], "O110": [9.0, 5.68, 4.0], "O111": [4.76, 8.92, 4.48], "Rh112": [7.71, 1.21, 4.16]}}]}